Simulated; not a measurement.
{"formula": "MnRh5Al4", "space_group": "P4/mmm", "property": "surface energy and work function", "of": {"face": "(1 0 0)", "terminations": ["MnAl4, with 5 Rh at 1.49 Å beneath it as cut", "5 Rh, with MnAl4 at 1.49 Å beneath it as cut"]}, "method": {"name": "r²SCAN on a slab", "program": "dft", "known_error": "In our r²SCAN tests on four faces of Fe and Ni, work functions were 0.25 to 1.0 eV too low, and Fe's mean surface energy matched measurement; other magnets' are untested."}, "notes": ["The slab was started in the crystal's magnetic order, and no other was tried at the face.", "The surface stress is rough: in our test on one face of a metal, it went from 0.8 to 1.9 N/m with the mesh and the thickness.", "The moments are sizes, for each element's outermost atoms, however deep those lie. Each is within a sphere whose radius is about 0.4 of its atom's shortest bond, so a change in that bond at the face changes the value by that alone.", "The slab's two sides differ, so its energy and stress are their means, and any pair of numbers is in the order of the terminations.", "The slab is bare and stoichiometric. A learned potential (PET-OMat) chose its cut and starting positions, from which r²SCAN relaxed it, with its middle held. A reconstruction may have been missed, and no other thickness was tried.", "The remaining notes are on the crystal's structure and ground state.", "r²SCAN can give a metal moments that are too large, or that the real one lacks, and can choose the wrong order."], "structure": {"cell": {"a": 2.987, "c": 15.008}, "sites": [["Mn", "1a", 0, 0, 0], ["Rh", "1d", 0.5, 0.5, 0.5], ["Rh", "2h", 0.5, 0.5, 0.1066], ["Rh", "2h", 0.5, 0.5, 0.3029], ["Al", "2g", 0, 0, 0.1994], ["Al", "2g", 0, 0, 0.4001]], "relaxed_in": "r²SCAN", "starting_structure": "a calculated one from the Alexandria database", "slab": {"atoms": 40, "thickness_A": 11.9, "surface_cell": {"a": 2.99, "b": 15.01, "gamma": 90.0}}}, "values": {"mean_surface_energy_J_per_m2": 2.87, "work_function_eV": [3.52, 4.21], "mean_tensile_surface_stress_averaged_over_directions_N_per_m": 2.0, "outer_atoms_move_out_from_slab_middle_A": [{"Mn": 0.1, "Al": {"least": -0.13, "greatest": -0.01}}, {"Rh": -0.13}], "moment_within_spheres_of_topmost_atoms_μB": [{"Mn": 4.22, "Rh": 0.26}, {"Mn": 3.72, "Rh": 0.13}], "their_moment_within_spheres_in_the_crystal_μB": [{"Mn": 3.99, "Rh": {"least": 0.01, "greatest": 0.34}}, {"Mn": 3.99, "Rh": {"least": 0.01, "greatest": 0.34}}]}, "ground_state": {"method": "r²SCAN", "program": "dft", "energy_above_hull_meV_per_atom": 11, "magnetic_order": "ferromagnetic"}, "notes_on_the_results": {"notes": ["The cut breaks 35.7 Rh–Al (2.53 to 2.62 Å), 11.2 Rh–Rh (2.99 Å), 8.9 Al–Al (2.99 Å), 8.9 Mn–Rh (2.65 Å) and 2.2 Mn–Mn (2.99 Å) bonds per nm², for the two new faces together."]}, "run_times": {"this_property": ["The learned potential PET-OMat, first guess at the structure, which DFT may not use (10 atoms): 13 s on 4 vCPUs (Intel Xeon).", "The learned potential PET-OMat, screening and relaxations of candidate slabs, 3 runs (at most 96 atoms): from 24 s (1 face) to 2.0 min (15 faces) on 16 vCPUs, summing to 2.9 min.", "r²SCAN relaxation in a fixed cell, 3 runs (spin-polarised, cell with vacuum): from 20 s (10 atoms, 169 k-points, 4 steps) to 2.8 min (40 atoms, 39 k-points, 5 steps) on 16 vCPUs (Intel Xeon), summing to 4.6 min.", "r²SCAN single point, 6 runs (spin-polarised): from 19 s (10 atoms, 361 k-points, cell with vacuum) to 4.8 min (40 atoms, 76 k-points, cell with vacuum) on 16 vCPUs (Intel Xeon), summing to 11 min.", "Together these used 4.9 vCPU-hours.", "These runs were for 3 cuts of its faces together."]}}